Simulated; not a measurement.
{"formula": "K2Ni12As7", "space_group": "P-6", "property": "optical response and colour of a metal", "method": {"name": "r²SCAN", "program": "dft", "known_error": "In our tests on 21 metals, its reflectance near 633 nm missed the measured one by 4 percentage points in the median, but by 19 to 28 in copper, TiN and AuAl₂, and in an earlier test by 38 in VN."}, "notes": ["The spectrum is that of independent particles, without local fields or spin–orbit coupling. The free electrons' damping isn't calculated, but taken as 0.1 eV. The transitions between bands are smeared by 0.1 eV, and their lifetimes, which would smooth peaks and dips, are left out.", "A reflectance is a flat surface's at normal incidence, and the colour is that of its mirror reflection in daylight. They and ε are means over polarisations. The film is free-standing and has that mean ε, and the sunlight is AM1.5G. The sphere is far smaller than the wavelength, and a value for a range is a mean over photon energy.", "The lowest plasmon is taken as the first energy at which ε₁ rises through zero with an ε₂ under 2, or under 5 if that zero is sharp. The strongest peak of energy loss can lie far higher. Over 8 eV ε₁ often grazes zero, so the plasmon can be many eV wide, and another zero could have counted. Its energy hasn't been tested against measurement."], "values": {"unscreened_plasma_energy_of_free_electrons_eV": 2.5, "least_unscreened_plasma_energy_over_polarisations_eV": 1.58, "polarisation_of_plasmon_and_onset": "along c", "lowest_plasmon_eV": 16.67, "interband_onset_eV": null, "reflectance_percent": {"450 nm": 43, "550 nm": 56, "633 nm": 60, "650 nm": 60}, "permittivity_at_633_nm": {"ε1": -6.2, "ε2": 18}, "interband_ε2": {"0.5 eV": 83, "0.75 eV": 48, "1 eV": 39, "1.25 eV": 28, "1.5 eV": 23, "2 eV": 17, "3 eV": 8.9, "5 eV": 6.3}, "plasmonic_quality_−ε1/ε2_at_633_nm": 0.35, "colour_CIELAB": {"L*": 79, "a*": -1, "b*": 12, "C*": 12}, "sunlight_absorbed_by_an_opaque_piece_percent": 41, "daylight_through_a_10_nm_film_percent": 32, "width_of_hyperbolic_range_eV": 0.0, "absorption_of_a_small_sphere_in_water_um2_per_um3": {"400 to 700 nm": 23, "700 to 1350 nm": 5.6}, "mean_interband_ε2_from_800_to_2500_nm": 41}, "structure": {"cell": {"a": 9.474, "c": 3.797}, "sites": [["K", "1a", 0, 0, 0], ["K", "1d", "1/3", "2/3", 0.5], ["Ni", "3j", 0.1013, 0.3841, 0], ["Ni", "3j", 0.3919, 0.2079, 0], ["Ni", "3k", 0.0401, 0.7529, 0.5], ["Ni", "3k", 0.5566, 0.1291, 0.5], ["As", "1e", "2/3", "1/3", 0], ["As", "3j", 0.0668, 0.6211, 0], ["As", "3k", 0.2696, 0.0358, 0.5]], "relaxed_in": "r²SCAN", "starting_structure": "a measured one from the Crystallography Open Database"}, "ground_state": {"method": "r²SCAN", "program": "dft", "energy_above_hull_meV_per_atom": 94, "magnetic_order": "none"}, "notes_on_the_results": {"notes": ["The free electrons' plasma energy is 2.50 eV (1.6 across c and 3.7 along c). The plasmon is given for light polarised along c, where the crystal conducts best. That polarisation's ε₁ first rises through zero at 3.81 eV, but with an ε₂ of 6.4 that is too damped to count as a plasmon. The lowest zero that is sharp, or has little loss, is the plasmon at 16.67 eV.", "For light polarised along c, the ε₂ of the transitions between bands is already over 1 at 0.3 eV, the lowest energy that is looked at, so no onset is given. A clear window, in which it stays under 1 just above the plasmon, is looked for only where the plasmon lies under 5 eV.", "At 633 nm, depending on the polarisation, it reflects 61% across c and 56% along c, a contrast of 5 points.", "The absorption of a small sphere of it in water has no strong, clear peak between 0.5 and 5 eV, but rises to 54 μm² per μm³ by 5 eV. The sphere's plasmon needs ε₁ near −3.5 and a small ε₂.", "From 0.69 eV to 0.97 eV, ε₁ is negative for one polarisation and positive for another, and that is the widest of several such stretches. But to count as hyperbolic it has to be larger in size than ε₂ in both, and no such range is 0.05 eV wide. Within that stretch it comes nearest at 0.80 eV, where ε is 4.0 + 51i across c and −32 + 41i along c."]}, "run_times": {"this_property": ["r²SCAN single point with independent-particle optics (21 atoms, 300 k-points, 324 bands, k·p interpolation between the k-points): 1.7 min on 16 vCPUs (AMD EPYC)."]}}